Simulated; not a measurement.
{"formula": "BaCm2O4", "space_group": "Pnma", "property": "relaxed structure and formation energy", "method": {"name": "r²SCAN", "program": "dft", "known_error": "On compounds of Pa to Cm in our tests, with or without rVV10, it missed over 50 measured formation enthalpies by 0.07 to 0.08 eV per atom and 147 volumes by 2.2% on average."}, "notes": ["DFT took every step of the relaxation. No distortion of lower symmetry was looked for, except any that an order of spins or orbitals brings, so the crystal may be unstable against one.", "The values with spin–orbit coupling rest on a further run, with no atom moved and the spins started along c. All the others leave it out. With Pa to Cm we haven't tested the coupling's effect on the formation energy against measurement, and it can differ much between functionals and between programs.", "The hull is built from a list of measured and predicted phases of these elements, in the same method. Most of those were relaxed by a learned potential and then loosely by DFT, which in a few left the potential's cell as it was.", "In our tests the cohesive energies of Th to Cm missed by up to 1 eV per atom.", "The density takes Cm's mass number as 247.", "A label such as Cm1 counts that element's sites, in the structure's order.", "The formation energy is relative to bcc Ba, antiferromagnetic distorted double hcp Cm and O₂ molecules.", "Nearly all the compounds of Cm from which the hull is built are copies of like elements' compounds, so a missing competing phase is likelier than usual.", "Curium has no stable isotope, so this crystal is radioactive.", "The gap in r²SCAN is typically 20 to 30% too narrow, by our tests.", "With spin–orbit coupling a gap in r²SCAN is usually too narrow, so it needn't be nearer the real one than the gap without.", "r²SCAN can choose the wrong magnetic order, or give one to a crystal that really has none."], "caution": "Some of these results are doubtful; see the notes after them.", "values": {"formation_energy_eV_per_atom": -3.318, "energy_above_hull_meV_per_atom": 0, "cohesive_energy_eV_per_atom": 6.31, "band_gap_eV": 2.53, "gap_is_direct": false, "least_direct_gap_eV": 2.55, "density_g_per_cm3": 9.82, "volume_Å3_per_atom": 16.81, "magnetic_order": "antiferromagnetic", "kind_of_order_is_decided_in_this_method": true, "net_moment_μB_per_formula_unit": 0.0, "formation_energy_with_spin_orbit_eV_per_atom": -3.302, "band_gap_with_spin_orbit_eV": 2.1, "dimensions_of_bonding": 3, "is_polar": false, "nearest_neighbours_Å": {"Cm–O": 2.31, "Ba–O": 2.75}, "neighbours": {"Ba": "8 O at 2.75 to 3.00 Å", "Cm1 and Cm2": "6 O at 2.31 to 2.47 Å [CmO₆ octahedron, angles 78 to 109°]", "O1": "3 Cm (1 at 2.33 and 2 at 2.43 Å) and 2 Ba at 2.76 Å", "O2": "3 Cm (1 at 2.35 and 2 at 2.39 Å) and 2 Ba at 2.92 Å", "O3": "3 Cm (1 at 2.39 and 2 at 2.47 Å) and 2 Ba at 2.75 Å", "O4": "3 Cm (2 at 2.31 and 1 at 2.35 Å) and 2 Ba at 2.94 and 3.00 Å"}, "shortest_distances_of_other_pairs_Å": {"Ba–Cm": 3.49, "Ba–Ba": 3.58, "Cm–Cm": 3.58}, "lowest_mixture_of_other_formulas": [{"formula": "Cm2O3", "space_group": "Ia-3", "share_of_atoms": 0.714, "formation_energy_eV_per_atom": -3.499, "structure_is_by_analogy": true}, {"formula": "BaO", "space_group": "Fm-3m", "share_of_atoms": 0.286, "formation_energy_eV_per_atom": -2.759, "structure_is_from": "the Materials Project"}], "energy_above_that_mixture_meV_per_atom": -30}, "structure": {"cell": {"a": 10.595, "b": 3.578, "c": 12.412}, "sites": [["Ba", "4c", 0.2491, 0.25, 0.1472], ["Cm", "4c", 0.0803, 0.25, 0.389], ["Cm", "4c", 0.0759, 0.25, 0.8877], ["O", "4c", 0.0702, 0.25, 0.5767], ["O", "4c", 0.2875, 0.25, 0.8304], ["O", "4c", 0.3781, 0.25, 0.5189], ["O", "4c", 0.4847, 0.25, 0.2819]], "relaxed_in": "r²SCAN", "before_relaxation": {"source": "a guess, made by putting other elements into another crystal's structure, with its cell estimated from like compounds, by learned potentials and a fit to DFT's volumes", "space_group": "Pnma", "cell": {"a": 10.529, "b": 3.578, "c": 12.42}, "sites": [["Ba", "4c", 0.2478, 0.25, 0.1486], ["Cm", "4c", 0.0763, 0.25, 0.3877], ["Cm", "4c", 0.0792, 0.25, 0.8912], ["O", "4c", 0.0693, 0.25, 0.5766], ["O", "4c", 0.2887, 0.25, 0.8282], ["O", "4c", 0.379, 0.25, 0.5175], ["O", "4c", 0.4832, 0.25, 0.2843]]}}, "notes_on_the_results": {"notes": ["Through its 8 O, Ba shares faces with 2 Ba and 2 Cm, edges with 5 Cm, and corners with 2 Ba and 8 Cm. Through its 6 O, Cm1 shares faces with 2 Ba, edges with 4 Cm, and corners with 6 Ba and 4 Cm (Cm–O–Cm 118 to 129°). Through its 6 O, Cm2 shares edges with 5 Ba and 4 Cm, and corners with 2 Ba and 4 Cm (Cm–O–Cm 118 to 129°).", "Another structure of this formula, one built by analogy in space group Cmcm, lies 39 meV per atom above the crystal.", "The relaxed crystal is itself among the listed phases, one built by analogy with a form of BaCe₂O₄.", "The band gap is indirect, from a point near k = (0.3, 0.06, 0.09) to Γ. At their nearest, the two edges' k-points lie 0.21 Å⁻¹ apart. The least direct gap lies at Γ. Here k is in the reciprocal axes of the conventional cell.", "Its band edges weren't searched for again with spin–orbit coupling, so its gap with that may be too wide."]}, "run_times": {"relaxation_and_ground_state": ["r²SCAN single point, 46 runs (28 atoms, spin-polarised): from 63 s to 2.9 min (both of those: 12 k-points, light settings) on 4 vCPUs (Intel Xeon), summing to 1.8 h.", "r²SCAN single point, 10 runs (spin-polarised): from 30 s (56 atoms, 6 k-points, light settings) to 3.1 min (28 atoms, 108 k-points) on 16 vCPUs (Intel Xeon), summing to 11 min.", "r²SCAN relaxation (28 atoms, 24 k-points, spin-polarised, 8 steps): 3.8 min on 16 vCPUs (Intel Xeon).", "r²SCAN single point with band energies, 4 runs (28 atoms, spin-polarised): from 68 s (12 k-points, bands at 12 k-points) to 6.2 min (108 k-points, bands at 52 k-points) on 16 vCPUs (Intel Xeon), summing to 13 min.", "r²SCAN+SOC single point with band energies (28 atoms, 12 k-points, bands at 12 k-points): 15 min on 16 vCPUs (Intel Xeon).", "Together these used 18 vCPU-hours."]}}